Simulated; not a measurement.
{"material": "amorphous SiO₂/largely crystalline HfO₂ with an oxide layer of 75% Ti and 25% Tb", "family": "dipole layers between amorphous silica and largely crystalline hafnia", "design": {"dopant": "Tb", "codopant": "Ti", "share": 75}, "added_cations_1e14_per_cm2": {"Tb": 1.81, "Ti": 5.44}, "method": "Learned potentials made this structure. NEP89 quenched the two films, and PET-MAD relaxed them, and then, with every mass set to 25 u, melted the middle of the stack at 5000 K, held it at 3200 K for 4.5 ps, cooled it to 1400 K in 9 ps and then to 100 K, and relaxed it. r²SCAN in our DFT code at 500 eV (PAW, Γ point, dipole correction) then relaxed it for up to 12 steps, towards 0.12 eV/Å. Atoms tagged 0 stayed where the potentials put them, and those tagged 2 moved as one body. The undoped stacks' and crystalline oxides' values were calculated beforehand in our DFT code, with the same PAW files. A threshold shift is the vacuum step of a blank, which is the same stack with a layer of HfO₂, less this stack's. The learned potential is poor for open 4f shells, so it melted Y in place of Tb, and only the DFT relaxation tells the two apart. There Tb is trivalent, with its 4f electrons held in the core, so their levels are left out of the gap.", "check_against_measurements": "This method missed its check: for six elements, differences between mean shifts were 0.32 V off, where 0.25 was allowed and predicting no change gives 0.44. That supports a large change's direction, and not its size. The other quantities are unchecked. No measured shift was compared for Tb. Measured with Ti alone, in other stacks: about +0.25 V for 1 nm of its oxide (Maeng et al., Applied Physics Letters 96, 082905, 2010).", "limits": "There is no silicon channel, gate metal or fixed charge, and the layer was put at the interface by hand. The potentials have no explicit long-range electrostatics. PET-MAD's energies favour large dipoles more than r²SCAN's do, so it probably exaggerates differences between layers. The slab's free faces can set its gap. The melt's height is fixed by an assumed volume for each oxide, which the added thickness mostly repeats.", "note": "This is one small glass. Its step scatters from glass to glass by 0.6 to 1.2 V, depending on the layer, so only the mean of many is a prediction. A state's shares are as our DFT code divides it among the atoms, and another division would give other shares.", "caution": "Some of these results are doubtful; see the notes after them.", "zero_of_the_shifts": "The blank only adds HfO₂ to HfO₂, which should shift nothing, yet its vacuum step lies 0.26 ± 0.05 V from that of the stack with no layer, for an unknown cause. So the zero of these shifts is unsure by about that much, and those from the blank were mostly more negative than the measured ones. This layer's mean shift is negative from the blank and positive from the stack with no layer, so the calculation doesn't show which way it moves a threshold.", "threshold_shift_of_all_cells_V": {"mean": -0.127, "standard_error": 0.06, "cells": 128, "mean_from_the_stack_with_no_layer": 0.138}, "r2SCAN": {"vacuum_step_hafnia_less_silica_eV": -1.779, "slab_gap_eV": 3.2, "highest_filled_state_shares": {"Si": 0.01, "O": 0.95, "Hf": 0.0, "Ti": 0.02, "Tb": 0.02}, "lowest_empty_state_shares": {"Si": 0.0, "O": 0.21, "Hf": 0.02, "Ti": 0.77, "Tb": 0.01}, "threshold_shift_V": 0.178, "largest_force_left_eV_per_angstrom": 0.106, "dopants": {"Tb": {"effective_coordination_number": 4.74, "oxygen_bond_angstrom": 2.221, "share_of_its_oxygens_on_Si": 0.3, "share_of_its_oxygens_on_Hf": 0.4}, "Ti": {"effective_coordination_number": 4.63, "oxygen_bond_angstrom": 1.888, "share_of_its_oxygens_on_Si": 0.26, "share_of_its_oxygens_on_Hf": 0.52}}, "Si_O_Si_bridges": 44, "oxygens_on_one_Si": 8, "O_O_bonds": 0}, "structure_from_the_learned_potentials": {"cell_angstrom": [10.5, 10.5, 29.0], "elements": "Si Si Si Si O Si O O O O O O O O Si O Si O O O O Si Si O Si O Si Si O Si O Si O O Si O O Si Si O Si O O O Si O Si O O O O O O O O Si O O O Si O O O O O O Si O O O Si O O O O Hf Hf Hf O O Hf O Hf O Hf O O Hf O O Hf Hf O O Hf Hf O O Hf Hf O O O O Hf O O Hf O Hf O O Hf O O O O O O O Hf O O O O Hf Hf O O O O O Hf Hf O O O O O O O O Hf Hf O O O O Ti O Ti O O Ti O Tb Ti O Ti O O O O Tb Ti O O", "tags": "10110101010010101001100110010000001010010001110011011111001011010101111012222222211112211112212111111122111221212121221211121121221112221212222211111111111111111111111", "positions_angstrom": [[5.159, 9.802, 11.94], [0.029, 0.477, 6.389], [3.933, 1.867, 11.815], [1.371, 1.165, 10.083], [0.359, 4.674, 5.75], [9.214, 2.442, 11.149], [9.82, 3.483, 7.772], [8.664, 1.039, 11.746], [0.684, 6.24, 7.959], [6.763, 9.718, 11.95], [0.181, 1.954, 5.737], [3.672, 9.9, 8.041], [0.184, 7.445, 10.222], [10.15, 7.222, 5.76], [4.353, 3.879, 9.712], [7.643, 7.976, 5.838], [10.354, 6.101, 9.34], [6.54, 6.491, 7.637], [8.519, 3.264, 5.469], [4.686, 10.155, 10.407], [1.137, 8.577, 12.465], [5.299, 6.483, 8.648], [2.772, 0.63, 7.439], [4.397, 3.059, 19.66], [8.265, 9.992, 11.516], [7.267, 3.893, 7.691], [9.726, 9.904, 8.91], [1.704, 4.862, 11.299], [4.418, 3.445, 8.14], [9.18, 8.419, 6.265], [9.658, 9.838, 5.589], [4.358, 3.107, 6.57], [4.987, 6.878, 5.558], [2.139, 1.494, 8.668], [3.402, 3.578, 14.416], [1.559, 10.446, 6.597], [4.514, 8.47, 12.494], [0.732, 6.16, 6.329], [6.57, 6.749, 6.048], [5.103, 7.934, 9.301], [3.713, 6.039, 6.22], [9.44, 8.628, 7.884], [3.912, 6.239, 7.824], [4.816, 2.613, 10.634], [3.975, 9.102, 9.435], [2.26, 6.395, 11.577], [8.556, 4.02, 8.646], [9.779, 0.637, 7.833], [4.736, 0.721, 12.654], [3.554, 5.147, 14.411], [2.232, 6.563, 5.828], [0.227, 2.194, 10.581], [5.271, 5.267, 9.77], [9.109, 8.929, 12.39], [8.344, 3.047, 9.907], [10.327, 8.78, 13.45], [7.074, 5.351, 5.398], [8.817, 5.601, 8.969], [9.044, 3.484, 12.347], [9.993, 3.36, 6.16], [0.429, 4.926, 10.297], [2.53, 1.233, 11.227], [3.708, 4.437, 5.872], [0.57, 10.228, 9.826], [3.584, 1.677, 6.481], [1.225, 4.263, 12.729], [7.146, 3.866, 6.066], [2.888, 4.194, 10.386], [2.617, 8.515, 10.106], [8.482, 9.771, 9.916], [1.546, 7.81, 11.097], [5.812, 2.971, 5.836], [6.533, 5.262, 12.845], [0.892, 6.845, 23.549], [7.895, 6.844, 23.542], [4.394, 0.226, 22.072], [6.144, 2.89, 23.172], [7.894, 0.228, 22.073], [6.144, 4.361, 21.779], [9.646, 6.889, 21.586], [9.643, 2.89, 23.179], [6.258, 0.503, 17.931], [4.413, 9.828, 18.18], [9.913, 2.455, 14.916], [0.981, 9.888, 18.268], [6.145, 6.888, 21.586], [9.645, 4.361, 21.788], [4.353, 4.498, 18.259], [0.963, 8.342, 19.774], [4.399, 5.717, 19.93], [8.018, 9.594, 17.666], [7.895, 5.475, 22.069], [7.89, 4.038, 23.599], [1.176, 0.608, 16.347], [0.894, 5.477, 22.075], [7.881, 4.538, 18.168], [2.687, 5.736, 18.003], [7.869, 5.763, 19.832], [0.844, 4.611, 18.089], [2.587, 2.078, 19.599], [9.641, 0.653, 17.852], [7.844, 3.079, 19.692], [2.641, 1.641, 21.589], [2.643, 9.614, 21.788], [9.559, 1.934, 19.441], [0.858, 0.574, 19.926], [6.17, 3.259, 17.754], [0.892, 0.228, 22.075], [6.146, 1.638, 21.589], [6.137, 7.214, 19.504], [2.64, 6.892, 21.591], [4.429, 8.29, 19.672], [4.394, 5.476, 22.07], [9.567, 3.442, 17.904], [4.396, 6.842, 23.545], [2.642, 3.205, 17.711], [9.643, 9.612, 21.783], [4.395, 4.035, 23.598], [4.519, 0.473, 19.922], [6.145, 9.61, 21.782], [6.234, 1.82, 19.488], [7.931, 0.557, 19.924], [5.936, 5.878, 17.924], [0.893, 1.595, 23.55], [0.845, 5.788, 19.839], [9.706, 7.288, 19.454], [2.644, 2.89, 23.175], [6.01, 8.475, 17.645], [7.892, 9.286, 23.6], [0.891, 9.288, 23.6], [2.745, 0.719, 18.187], [4.263, 2.824, 15.6], [2.653, 7.206, 19.441], [2.643, 8.14, 23.176], [4.395, 9.285, 23.599], [0.894, 4.038, 23.602], [8.156, 7.967, 16.291], [7.894, 1.595, 23.549], [7.875, 8.293, 19.417], [4.393, 1.593, 23.544], [2.644, 4.362, 21.786], [9.643, 1.641, 21.592], [6.144, 8.138, 23.172], [9.643, 8.139, 23.172], [3.697, 3.002, 12.932], [0.873, 3.12, 19.595], [8.066, 0.295, 15.924], [9.896, 8.701, 17.905], [9.501, 6.314, 15.73], [4.172, 0.381, 16.265], [0.336, 3.938, 14.372], [7.773, 5.463, 16.235], [1.964, 2.923, 14.952], [9.869, 0.803, 15.609], [10.352, 10.174, 14.282], [4.751, 6.444, 13.169], [2.789, 1.605, 16.392], [5.592, 7.171, 15.01], [7.755, 4.203, 13.511], [2.659, 8.688, 17.911], [9.287, 5.141, 14.272], [10.194, 7.572, 14.542], [7.009, 2.95, 14.48], [6.134, 1.663, 15.906], [6.581, 7.014, 16.374], [9.704, 6.018, 17.845], [0.53, 5.045, 15.961]]}, "structure_after_r2SCAN": {"cell_angstrom": [10.5, 10.5, 29.0], "elements": "Si Si Si Si O Si O O O O O O O O Si O Si O O O O Si Si O Si O Si Si O Si O Si O O Si O O Si Si O Si O O O Si O Si O O O O O O O O Si O O O Si O O O O O O Si O O O Si O O O O Hf Hf Hf O O Hf O Hf O Hf O O Hf O O Hf Hf O O Hf Hf O O Hf Hf O O O O Hf O O Hf O Hf O O Hf O O O O O O O Hf O O O O Hf Hf O O O O O Hf Hf O O O O O O O O Hf Hf O O O O Ti O Ti O O Ti O Tb Ti O Ti O O O O Tb Ti O O", "tags": "10110101010010101001100110010000001010010001110011011111001011010101111012222222211112211112212111111122111221212121221211121121221112221212222211111111111111111111111", "positions_angstrom": [[5.207, 9.899, 11.892], [0.029, 0.477, 6.389], [3.982, 1.925, 11.743], [1.388, 1.169, 10.08], [0.359, 4.674, 5.75], [9.263, 2.503, 11.137], [9.82, 3.483, 7.772], [8.667, 1.14, 11.778], [0.684, 6.24, 7.959], [6.807, 9.778, 11.981], [0.181, 1.954, 5.737], [3.672, 9.9, 8.041], [0.179, 7.484, 10.181], [10.15, 7.222, 5.76], [4.406, 3.892, 9.677], [7.643, 7.976, 5.838], [10.342, 6.123, 9.322], [6.54, 6.491, 7.637], [8.519, 3.264, 5.469], [4.769, 10.213, 10.346], [1.263, 8.758, 12.282], [5.299, 6.483, 8.648], [2.772, 0.63, 7.439], [4.719, 3.404, 19.362], [8.306, 10.083, 11.535], [7.267, 3.893, 7.691], [9.726, 9.904, 8.91], [1.784, 4.94, 11.168], [4.418, 3.445, 8.14], [9.18, 8.419, 6.265], [9.658, 9.838, 5.589], [4.358, 3.107, 6.57], [4.987, 6.878, 5.558], [2.139, 1.494, 8.668], [3.594, 3.805, 14.233], [1.559, 10.446, 6.597], [4.492, 8.592, 12.4], [0.732, 6.16, 6.329], [6.57, 6.749, 6.048], [5.136, 7.933, 9.318], [3.713, 6.039, 6.22], [9.44, 8.628, 7.884], [3.912, 6.239, 7.824], [4.88, 2.613, 10.553], [4.039, 9.132, 9.413], [2.304, 6.474, 11.435], [8.556, 4.02, 8.646], [9.779, 0.637, 7.833], [4.791, 0.81, 12.61], [3.729, 5.37, 14.171], [2.232, 6.563, 5.828], [0.253, 2.207, 10.557], [5.312, 5.279, 9.776], [9.192, 9.063, 12.421], [8.346, 3.062, 9.915], [10.544, 9.061, 13.317], [7.074, 5.351, 5.398], [8.817, 5.601, 8.969], [9.223, 3.62, 12.278], [9.993, 3.36, 6.16], [0.461, 4.952, 10.248], [2.565, 1.277, 11.214], [3.708, 4.437, 5.872], [0.575, 10.236, 9.826], [3.584, 1.677, 6.481], [1.418, 4.317, 12.603], [7.146, 3.866, 6.066], [2.937, 4.223, 10.293], [2.648, 8.57, 9.994], [8.494, 9.826, 9.938], [1.581, 7.88, 10.973], [5.812, 2.971, 5.836], [6.882, 5.598, 12.509], [1.226, 7.221, 23.24], [8.229, 7.221, 23.233], [4.729, 0.602, 21.762], [6.478, 3.266, 22.863], [8.228, 0.604, 21.764], [6.478, 4.737, 21.47], [9.98, 7.266, 21.277], [9.977, 3.266, 22.869], [6.585, 0.795, 17.646], [4.735, 10.143, 17.897], [10.077, 2.769, 14.826], [1.294, 10.194, 17.974], [6.479, 7.265, 21.277], [9.979, 4.737, 21.479], [4.672, 4.806, 17.952], [1.283, 8.682, 19.474], [4.734, 6.064, 19.616], [8.302, 9.882, 17.363], [8.229, 5.852, 21.76], [8.224, 4.414, 23.29], [1.484, 0.826, 16.082], [1.229, 5.854, 21.765], [8.198, 4.854, 17.887], [3.015, 6.06, 17.709], [8.19, 6.111, 19.534], [1.176, 4.928, 17.826], [2.903, 2.419, 19.298], [9.936, 0.982, 17.53], [8.162, 3.424, 19.397], [2.975, 2.017, 21.28], [2.977, 9.99, 21.479], [9.882, 2.271, 19.136], [1.171, 0.923, 19.611], [6.491, 3.551, 17.456], [1.226, 0.604, 21.766], [6.48, 2.014, 21.28], [6.448, 7.535, 19.192], [2.974, 7.268, 21.282], [4.754, 8.632, 19.383], [4.728, 5.853, 21.761], [9.892, 3.769, 17.631], [4.73, 7.219, 23.236], [2.926, 3.53, 17.454], [9.977, 9.988, 21.474], [4.729, 4.412, 23.288], [4.846, 0.83, 19.618], [6.479, 9.986, 21.473], [6.557, 2.155, 19.176], [8.262, 0.914, 19.628], [6.27, 6.171, 17.623], [1.228, 1.972, 23.24], [1.173, 6.146, 19.54], [10.018, 7.634, 19.16], [2.978, 3.266, 22.866], [6.306, 8.767, 17.327], [8.227, 9.663, 23.29], [1.225, 9.664, 23.291], [3.065, 1.026, 17.916], [4.518, 3.108, 15.398], [2.977, 7.54, 19.13], [2.977, 8.516, 22.867], [4.729, 9.661, 23.29], [1.228, 4.414, 23.293], [8.446, 8.244, 16.012], [8.228, 1.971, 23.239], [8.175, 8.632, 19.121], [4.727, 1.97, 23.235], [2.978, 4.739, 21.477], [9.978, 2.017, 21.283], [6.478, 8.515, 22.863], [9.977, 8.515, 22.863], [3.846, 3.142, 12.788], [1.188, 3.467, 19.336], [8.351, 0.546, 15.62], [10.194, 9.028, 17.612], [9.816, 6.626, 15.523], [4.47, 0.642, 15.986], [0.549, 4.193, 14.223], [8.085, 5.737, 15.921], [2.186, 3.144, 14.819], [10.147, 1.083, 15.39], [10.639, 10.529, 13.99], [4.974, 6.577, 12.888], [3.07, 1.854, 16.14], [5.89, 7.37, 14.692], [8.031, 4.586, 13.344], [2.981, 9.008, 17.624], [9.651, 5.507, 13.991], [10.575, 7.932, 14.49], [7.176, 3.393, 14.292], [6.415, 1.911, 15.591], [6.876, 7.287, 16.066], [9.997, 6.341, 17.573], [0.829, 5.328, 15.742]]}, "notes_on_the_results": {"known_limit": "Where our DFT code holds a lanthanide's 4f shell in the core, it uses pslibrary's PAW files with an added f projector. That projector was set by agreement with VASP, so a repeat in VASP isn't wholly independent. "}, "run_times": ["melt and quench of 2 cells with the learned potential PET-MAD, 64 runs (167 atoms): 2,082 to 5,155 s each on 4 vCPUs (AMD EPYC, Intel Xeon).", "r²SCAN relaxation in our DFT code, 128 runs (167 atoms): 120 to 1,335 s each on 16 vCPUs (AMD EPYC, Intel Xeon).", "HSE06 single point in our DFT code, 4 runs (167 atoms): 457 to 1,070 s each on 16 vCPUs (AMD EPYC, Intel Xeon)."]}